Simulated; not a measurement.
{"formula": "K2SnTa6Br18", "space_group": "R-3", "property": "relaxed structure and formation energy", "method": {"name": "r²SCAN+rVV10", "program": "dft"}, "notes": ["A learned potential took the relaxation's first steps, and DFT finished it. No distortion of lower symmetry was looked for, except any that an order of spins or orbitals brings, so the crystal may be unstable against one.", "The values with spin–orbit coupling rest on a further run, with no atom moved. All the others leave it out.", "The hull is built from a list of measured and predicted phases of these elements, in the same method. Most of those were relaxed by a learned potential and then loosely by DFT, which in a few left the potential's cell as it was.", "In our tests the cohesive energies of 22 transition metals missed by 0.4 eV per atom on average, and a compound carries its elements' errors in proportion.", "A label such as Br1 counts that element's sites, in the structure's order.", "Our list of phases has no other structure of this formula, so none was compared.", "The gap of a halide in r²SCAN+rVV10 is typically 25 to 35% too narrow, by our tests."], "values": {"formation_energy_eV_per_atom": -1.164, "energy_above_hull_meV_per_atom": 0, "cohesive_energy_eV_per_atom": 4.2, "band_gap_eV": 1.47, "gap_is_direct": true, "least_direct_gap_eV": 1.47, "density_g_per_cm3": 6.13, "volume_Å3_per_atom": 27.31, "magnetic_order": "none", "formation_energy_with_spin_orbit_eV_per_atom": -1.158, "band_gap_with_spin_orbit_eV": 1.38, "least_direct_gap_with_spin_orbit_eV": 1.38, "dimensions_of_bonding": 3, "is_polar": false, "nearest_neighbours_Å": {"Ta–Br": 2.6, "Sn–Br": 2.98, "K–Br": 3.45}, "neighbours": {"K": "12 Br at 3.45 to 3.76 Å [KBr₁₂ anticuboctahedron]", "Sn": "6 Br at 2.98 Å [SnBr₆ octahedron]", "Ta": "5 Br (2 at 2.60, 2 at 2.61 and 1 at 2.84 Å) and 4 Ta at 2.90 Å", "Br1": "2 Ta at 2.61 Å (67° apart) and 2 K at 3.65 and 3.76 Å", "Br2": "1 Ta at 2.84 Å, 1 Sn at 2.98 Å (Ta–Br–Sn 130°) and 1 K at 3.45 Å", "Br3": "2 Ta at 2.60 Å (68° apart) and 1 K at 3.70 Å"}, "lowest_mixture_of_other_formulas": [{"formula": "Ta3Br7", "space_group": "Cmce", "share_of_atoms": 0.463, "formation_energy_eV_per_atom": -1.021, "structure_is_from": "the Materials Project"}, {"formula": "K2Ta3Br9", "space_group": "C2/m", "share_of_atoms": 0.389, "formation_energy_eV_per_atom": -1.308, "structure_is_by_analogy": true}, {"formula": "KSn2Br5", "space_group": "I4/mcm", "share_of_atoms": 0.148, "formation_energy_eV_per_atom": -1.143, "structure_is_from": "the Materials Project"}], "energy_above_that_mixture_meV_per_atom": -13}, "structure": {"cell": {"a": 9.733, "c": 26.965}, "sites": [["K", "6c", 0, 0, 0.2787], ["Sn", "3a", 0, 0, 0], ["Ta", "18f", 0.0296, 0.1851, 0.5438], ["Br", "18f", 0.0366, 0.2295, 0.39], ["Br", "18f", 0.044, 0.272, 0.9375], ["Br", "18f", 0.0648, 0.2434, 0.1663]], "relaxed_in": "r²SCAN+rVV10", "before_relaxation": {"source": "a calculated one from the Open Quantum Materials Database", "space_group": "R-3", "cell": {"a": 9.939, "c": 27.503}, "sites": [["K", "6c", 0, 0, 0.2791], ["Sn", "3a", 0, 0, 0], ["Ta", "18f", 0.0296, 0.183, 0.5434], ["Br", "18f", 0.0363, 0.2264, 0.3916], ["Br", "18f", 0.0391, 0.2709, 0.9373], ["Br", "18f", 0.0682, 0.2491, 0.1663]]}}, "notes_on_the_results": {"notes": ["Through its 6 Br, Sn shares corners with 6 Ta. Through its 5 Br, Ta shares corners with 1 Sn and 4 Ta (Ta–Br–Ta 67 to 68°). That count leaves out K.", "The formation energy is relative to bcc K, grey Sn, bcc Ta and solid Br₂.", "The relaxed crystal is itself among the listed phases, one from OQMD.", "No moments survive from a start with parallel spins.", "The band gap is direct, at the zone-boundary point k = (0, 0, 1.5). Here k is in the reciprocal axes of the conventional cell."], "on_the_method": {"known_error": "On compounds with a large volume per atom in our tests, it missed measured formation enthalpies by 0.06 eV per atom and volumes by 1.7% on average. Its competing phases and elements may have used any of our builds. Put on one zero, their energies agreed within 0.13 meV per atom in nine of ten, but about one magnetic run in fifty ended in another state."}}, "run_times": {"relaxation_and_ground_state": ["The learned potential PET-MAD, first guess at the structure, which DFT may not use (27 atoms): 18 s on 4 vCPUs (Intel Xeon).", "r²SCAN+rVV10 single point, 2 runs (27 atoms): 14 s (16 k-points, spin-polarised) and 17 s (4×4×4 k-mesh) on 16 vCPUs (Intel Xeon).", "r²SCAN+rVV10 single point (27 atoms, 2×2×2 k-mesh): 12 s on 4 vCPUs (Intel Xeon).", "r²SCAN+rVV10 relaxation (27 atoms, 16 k-points, 5 steps): 22 s on 16 vCPUs (Intel Xeon).", "r²SCAN+rVV10 single point with band energies, 2 runs (27 atoms, 16 k-points): 6 s (bands at 3 k-points) and 25 s (bands at 38 k-points) on 16 vCPUs (Intel Xeon).", "r²SCAN+rVV10+SOC single point with band energies (27 atoms, 2×2×2 k-mesh, bands at 9 k-points): 29 s on 16 vCPUs (Intel Xeon).", "Together these used 32 vCPU-minutes."]}}